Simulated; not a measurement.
{"formula": "La3Ag2Zn2", "space_group": "Immm", "property": "Bader charges", "method": {"name": "r²SCAN, with Bader's analysis of the density", "program": "our DFT code", "known_error": "In our tests on over 100 crystals, our DFT code's and VASP's mean charges of an element differed by 0.01 e in the median, and by about 0.3 e at most, in perchlorates, where our DFT code's match a calculation with all the electrons."}, "notes": ["Sites are numbered by element in the order of the structure's list, and are given only where an element's atoms differ by 0.05 e or more.", "A Bader charge is not an oxidation state: in a salt it's usually smaller, and in an alloy it also counts how the atoms share the space.", "Our own script averages the atoms' charges, and gives any maximum of the density on a bond between two like atoms of a non-metal or metalloid to those atoms.", "Electrons between the atoms, as in an electride, count as an atom's unless the density has a maximum there."], "structure": {"cell": {"a": 3.75, "b": 4.751, "c": 20.348}, "sites": [["La", "2a", 0, 0, 0], ["La", "4j", 0.5, 0, 0.3134], ["Ag", "4j", 0.5, 0, 0.134], ["Zn", "4i", 0, 0, 0.4371]], "relaxed_in": "r²SCAN", "starting_structure": "a calculated one from the Alexandria database"}, "values": {"mean_charges_e": {"La": 1.2, "Ag": -1.19, "Zn": -0.61}, "charges_of_unlike_sites_e": {"La1": 1.39, "La2": 1.11}, "mean_basin_volumes_Å3": {"La": 26.4, "Ag": 29.3, "Zn": 21.7}}, "ground_state": {"method": "r²SCAN", "program": "our DFT code", "energy_above_hull_meV_per_atom": 23, "magnetic_order": "none"}, "run_times": {"this_property": ["Our DFT code, r²SCAN single point with Bader charges (7 atoms, 512 k-points): 30 s on 4 vCPUs (AMD EPYC)."]}}